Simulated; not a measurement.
{"formula": "Y4Al2O9", "space_group": "P2_1/c", "property": "point defect", "of": {"defect": "interstitial Al"}, "method": {"name": "HSE06 supercell at one k-point, with the atoms held where r²SCAN left them after a search in PBEsol, and corrected for its size", "program": "VASP 6.6.1, with our DFT code for the band gap and the permittivities, and pydefect 0.10.1 for the correction", "known_error": "This sort of defect wasn't checked systematically, but donors' levels deeper than 0.1 eV were 0.3 eV from measured ones on average, and anion vacancies' 0.5 eV."}, "notes": ["Charges from +3 to +1 were calculated, in a supercell of 120 atoms whose images lie 11.2 Å apart. There, at one mean-value k-point, away from Γ, VASP relaxed eight defect structures with PBEsol, and then, with r²SCAN, the best at each charge that the defect held. A relaxation stops, often at its first step in the second functional, once it is predicted to gain under 4 meV more in the first or 8 meV in the second, and that gain is counted. One that runs out of steps may have up to 50 meV left. The size correction (after Kumagai and Oba) uses a static permittivity of 11.9 to 15.7 by axis.", "Only its likeliest places were calculated, so a lower one may have been missed. Only the nearest neighbours are listed, so longer bonds may be left out.", "The remaining notes are on the crystal's structure and ground state.", "The gap in r²SCAN is typically 20 to 30% too narrow, by our tests."], "caution": "Some of these results are doubtful; see the notes after them.", "structure": {"cell": {"a": 7.373, "b": 10.47, "c": 11.136, "beta": 108.53}, "sites": [["Y", "4e", 0.0232, 0.0956, 0.3064], ["Y", "4e", 0.1624, 0.621, 0.5845], ["Y", "4e", 0.3394, 0.1272, 0.9382], ["Y", "4e", 0.476, 0.6098, 0.2146], ["Al", "4e", 0.217, 0.1798, 0.6277], ["Al", "4e", 0.3459, 0.6777, 0.886], ["O", "4e", 0.0738, 0.2349, 0.4807], ["O", "4e", 0.0777, 0.506, 0.3932], ["O", "4e", 0.2115, 0.0171, 0.653], ["O", "4e", 0.2107, 0.7366, 0.2526], ["O", "4e", 0.2309, 0.2387, 0.2687], ["O", "4e", 0.304, 0.5185, 0.8389], ["O", "4e", 0.3628, 0.731, 0.0378], ["O", "4e", 0.4334, 0.2391, 0.6163], ["O", "4e", 0.436, 0.5074, 0.608]], "relaxed_in": "r²SCAN", "starting_structure": "a measured one from the Crystallography Open Database"}, "values": {"host_band_gap_eV": 6.04, "stable_charges": null, "transition_levels": [{"charges": "+3/+1", "above_valence_band_eV": 4.23, "below_conduction_band_eV": 1.81}, {"charges": "+1/0", "above_valence_band_eV": null, "below_conduction_band_eV": null}]}, "ground_state": {"method": "r²SCAN", "program": "our DFT code", "energy_above_hull_meV_per_atom": 20, "magnetic_order": "none"}, "notes_on_the_results": {"notes": ["VASP then ran HSE06 on three of the defect's structures and on the perfect cell, with the atoms held. Those are the states that were stable in r²SCAN or might become so, and the hybrid hasn't tested any other charge. The valence-band top is the perfect cell's highest level, moved by r²SCAN's step from its k-point to the true top, and the gap of 6.0 eV is HSE06's by our DFT code.", "The study in r²SCAN has these doubts. No charge more negative than +1 was calculated. The defect may rearrange again to take more carriers, so which of those are stable isn't known. The hybrid ran only on its structures, so a level beside a charge of 0 isn't settled here either.", "As the Fermi level rises through the gap, the defect's charge seems to go from +3 to +1, then 0. (+3/+1) lies 4.23 eV above the valence-band top and 1.81 eV below the conduction-band bottom. It takes more than one electron at once (negative U), and there the charge +2 lies 0.46 eV higher. (+1/0) isn't settled: at a charge of 0, its electron might trap itself in so polar a crystal, and no distortion that would trap it was calculated. It isn't known whether the defect can turn negative.", "Counting from the valence-band top, the study from r²SCAN's energies, in the same gap, has (+3/+1) at 4.27 eV; (+1/0) not settled. Not all of that study's levels are settled.", "At a charge of +3, it has 5 O at 1.77 to 1.91 Å. At a charge of +1, it has 3 O at 1.83 Å.", "HSE06 often makes so wide a gap too narrow, by a few tenths of an eV or, in the widest, by over 2 eV, so levels may lie further from one edge or both than is given, and one just inside the true gap may be missed."]}, "run_times": {"this_property": ["Our DFT code, r²SCAN single point (60 atoms, 12 k-points): 19 s on 4 vCPUs (AMD EPYC 9R45).", "Our DFT code, HSE06 single point with band energies (60 atoms, 6 k-points, bands at 1 k-point): 3.1 min on 32 vCPUs (AMD EPYC).", "Our DFT code, r²SCAN single point with band energies (60 atoms, 24 k-points, bands at 4 k-points): 19 s on 16 vCPUs (AMD EPYC).", "Our DFT code, r²SCAN DFPT Γ-point phonons, permittivity and Born charges with their ground state (60 atoms, 12 k-points, further k-points of its own for the field's response): 4.7 min on 16 vCPUs (AMD EPYC).", "pydefect, finite-size charge corrections, 14 runs: 2 to 3 s each on 4 vCPUs, summing to 30 s.", "Its runs, timed or not, include those on the perfect crystal, and the semilocal search for the defect's structures."]}}